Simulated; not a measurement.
{"formula": "In7GaO12", "space_group": "C2/c", "property": "electric field gradients and quadrupole couplings", "method": {"name": "r²SCAN", "program": "dft", "known_error": "In our tests on 74 crystals, 83 quadrupole couplings of various elements lay typically 10% from the measured ones, and within 25% four times in five, though small ones can be far off."}, "notes": ["The gradients are for atoms at rest. Vzz is the tensor's principal value of largest size. A coupling is the size of eQVzz/h, for the isotope's tabulated quadrupole moment Q (Stone, IAEA, INDC(NDS)-0833, 2021). A site's number counts its element's sites in the structure's order.", "Spin–orbit coupling is left out, which can move the gradients at and beside In. In our tests it moved some heavy elements' by next to nothing, and Bi's in Bi₂Se₃ by over half.", "The remaining notes are on the crystal's structure and ground state.", "The gap of an oxide of Zn, Cd, In or tetravalent Sn in r²SCAN is often half the real one."], "caution": "Some of these results are doubtful; see the notes after them.", "values": {"sites": {"In1": {"Vzz_1e21_V_per_m2": 8.97, "asymmetry": 0.24, "isotope": "115In", "quadrupole_coupling_size_MHz": 167, "highest_NQR_line_MHz": 27.8}, "In2": {"Vzz_1e21_V_per_m2": 8.45, "asymmetry": 0.65, "isotope": "115In", "quadrupole_coupling_size_MHz": 158, "highest_NQR_line_MHz": 25.3}, "In3": {"Vzz_1e21_V_per_m2": 6.74, "asymmetry": 0.68, "isotope": "115In", "quadrupole_coupling_size_MHz": 126, "highest_NQR_line_MHz": 20.2}, "In4": {"Vzz_1e21_V_per_m2": 7.65, "asymmetry": 0.86, "isotope": "115In", "quadrupole_coupling_size_MHz": 143, "highest_NQR_line_MHz": 22.3}, "In5": {"Vzz_1e21_V_per_m2": 7.82, "asymmetry": 0.63, "isotope": "115In", "quadrupole_coupling_size_MHz": 146, "highest_NQR_line_MHz": 23.5}, "Ga": {"Vzz_1e21_V_per_m2": 3.42, "asymmetry": 0.59, "Vzz_axis": "at 73° to its shortest bond (to O)", "isotope": "69Ga", "quadrupole_coupling_size_MHz": 14.1, "highest_NQR_line_MHz": 7.46}, "O1": {"Vzz_1e21_V_per_m2": -3.05, "asymmetry": 0.97, "isotope": "17O", "quadrupole_coupling_size_MHz": 1.89, "highest_NQR_line_MHz": 0.502}, "O2": {"Vzz_1e21_V_per_m2": -2.09, "asymmetry": 0.35, "isotope": "17O", "quadrupole_coupling_size_MHz": 1.29, "highest_NQR_line_MHz": 0.379}, "O3": {"Vzz_1e21_V_per_m2": -2.69, "asymmetry": 0.87, "isotope": "17O", "quadrupole_coupling_size_MHz": 1.66, "highest_NQR_line_MHz": 0.45}, "O4": {"Vzz_1e21_V_per_m2": -2.79, "asymmetry": 0.82, "isotope": "17O", "quadrupole_coupling_size_MHz": 1.73, "highest_NQR_line_MHz": 0.471}, "O5": {"Vzz_1e21_V_per_m2": -2.32, "asymmetry": 0.51, "isotope": "17O", "quadrupole_coupling_size_MHz": 1.44, "highest_NQR_line_MHz": 0.412}, "O6": {"Vzz_1e21_V_per_m2": -2.23, "asymmetry": 0.43, "isotope": "17O", "quadrupole_coupling_size_MHz": 1.38, "highest_NQR_line_MHz": 0.402}}}, "structure": {"cell": {"a": 14.171, "b": 10.045, "c": 10.043, "beta": 134.84}, "sites": [["In", "4a", 0, 0, 0], ["In", "4e", 0, 0.2204, 0.25], ["In", "4e", 0, 0.7093, 0.25], ["In", "8f", 0.2148, 0.2512, 0.7178], ["In", "8f", 0.2446, 0.4973, 0.5299], ["Ga", "4b", 0, 0.5, 0], ["O", "8f", 0.0841, 0.3729, 0.4545], ["O", "8f", 0.098, 0.1341, 0.7419], ["O", "8f", 0.1269, 0.3665, 0.0392], ["O", "8f", 0.1336, 0.4155, 0.7617], ["O", "8f", 0.1346, 0.1396, 0.2293], ["O", "8f", 0.1398, 0.0983, 0.5065]], "relaxed_in": "r²SCAN", "starting_structure": "an ordered model of a disordered alloy, made by putting other elements into a structure from the Materials Project or the Crystallography Open Database and relaxing it with the learned potential PET-OMat"}, "ground_state": {"method": "r²SCAN", "program": "dft", "energy_above_hull_meV_per_atom": 19, "magnetic_order": "none"}, "notes_on_the_results": {"notes": ["By Löwdin's projections, Ga's p orbital along the axis of Vzz holds 0.41 electrons, and the two across it 0.43 each on average. These counts move charge from anions to cations, so they compare only between sites with like neighbours, and to about 0.03 electron. In our tests an imbalance of under 0.2 electron followed the gradient poorly.", "Where the asymmetry is near 1, Vzz's sign and axis say little."]}, "run_times": {"this_property": ["r²SCAN single point with electric field gradients (40 atoms, 72 k-points): 15 s on 16 vCPUs (AMD EPYC).", "r²SCAN single point (40 atoms, 72 k-points): 18 s on 16 vCPUs (AMD EPYC).", "Together these used 8.8 vCPU-minutes."]}}